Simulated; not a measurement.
{"formula": "NaSn(C2O4)F·H2O", "space_group": "P-1", "property": "orbital make-up of the electronic states", "method": {"name": "r²SCAN+rVV10, with Löwdin's projections of the states", "program": "our DFT code", "known_error": "In our tests on 61 crystals, our DFT code and VASP agreed within 0.05 eV on a centre and 1 point on a share nine times in ten, but another choice of orbitals often changes a share by 10 to 60% of itself, and typically moves a centre by 0.1 eV, or by 0.3 for an early metal's d and 0.7 for a metal's p."}, "notes": ["Our DFT code projects the states on free atoms' orbitals, made orthogonal by Löwdin's method, and our own script averages over energy, so counts and shares are approximate.", "A shell's centre is the mean energy of the middle 80% of its filled states, over all its element's atoms, and its marks are the means around their 10% and 90% points. Its count includes its share of the bonds, so a formally empty shell has one too.", "Energies are from the valence-band top, and states are counted down to −12 eV, or −17 for Sn 5s. A shell may have gaps between its marks, so its centre is a mean and needn't be a level. Weight in a distant band can pull a mark far out, and the centre too.", "The shares of the highest filled and the lowest empty state are means over any states that are degenerate with them. Those within 0.3 eV can differ, since a flatter band nearby can outweigh that state.", "The rest of the states lies in shells that aren't named, such as most elements' outer s, or in no orbital, as between the atoms. Most metals' empty p shells aren't projected on, so their neighbours' counts and shares take in part of that weight.", "These states are calculated without spin–orbit coupling, which would split Sn 5p.", "The remaining notes are on the crystal's structure and ground state.", "The gap in r²SCAN+rVV10 is typically 20 to 30% too narrow, by our tests."], "caution": "Some of these results are doubtful; see the notes after them.", "structure": {"cell": {"a": 5.938, "b": 6.937, "c": 8.147, "alpha": 109.72, "beta": 108.01, "gamma": 97.42}, "sites": [["Na", "2i", 0.0843, 0.2576, 0.4847], ["Sn", "2i", 0.0822, 0.239, 0.9572], ["H", "2i", 0.3021, 0.7051, 0.8094], ["H", "2i", 0.369, 0.683, 0.633], ["C", "2i", 0.3711, 0.7765, 0.3585], ["C", "2i", 0.4756, 0.8154, 0.2168], ["O", "2i", 0.1432, 0.7642, 0.3197], ["O", "2i", 0.2492, 0.6235, 0.675], ["O", "2i", 0.2979, 0.1522, 0.7388], ["O", "2i", 0.322, 0.8082, 0.066], ["O", "2i", 0.4876, 0.2396, 0.5021], ["F", "2i", 0.0336, 0.0846, 0.1766]], "relaxed_in": "r²SCAN+rVV10", "starting_structure": "a measured one from the Crystallography Open Database"}, "values": {"filled_shells": {"Sn 5s": {"electrons_per_atom": 1.7, "centre_eV": -3.5, "lower_mark_eV": -8.6, "upper_mark_eV": -0.3}, "Sn 5p": {"electrons_per_atom": 1.1, "centre_eV": -3.27, "lower_mark_eV": -7.9, "upper_mark_eV": -0.3}, "H 1s": {"electrons_per_atom": 0.4, "centre_eV": -7.29, "lower_mark_eV": -8.3, "upper_mark_eV": -4.2}, "C 2p": {"electrons_per_atom": 1.9, "centre_eV": -7.04, "lower_mark_eV": -11.4, "upper_mark_eV": -3.5}, "O 2p": {"electrons_per_atom": 4.8, "centre_eV": -4.01, "lower_mark_eV": -8.0, "upper_mark_eV": -1.4}, "F 2p": {"electrons_per_atom": 5.6, "centre_eV": -4.15, "lower_mark_eV": -5.9, "upper_mark_eV": -2.8}}, "shares_within_0.3_eV_of_the_valence_band_top_percent": {"Sn 5s": 35, "O 2p": 32, "Sn 5p": 18, "F 2p": 7, "C 2p": 3, "the rest": 5}, "shares_within_0.3_eV_of_the_conduction_band_bottom_percent": {"C 2p": 46, "O 2p": 42, "Sn 5p": 6, "F 2p": 1, "the rest": 5}, "shares_of_the_highest_filled_state_percent": {"Sn 5s": 35, "O 2p": 30, "Sn 5p": 19, "F 2p": 7, "C 2p": 3, "the rest": 5}, "shares_of_the_lowest_empty_state_percent": {"C 2p": 46, "O 2p": 39, "Sn 5p": 9, "F 2p": 1, "the rest": 5}}, "ground_state": {"method": "r²SCAN+rVV10", "program": "our DFT code", "energy_above_hull_meV_per_atom": 109, "magnetic_order": "none"}, "notes_on_the_results": {"notes": ["What a shell has below the lowest energy that is counted, as in the 2s bands of N, O and F, is left out, so its count can be short. That limit may run through a band here, so the marks and centres of C 2p may depend on it.", "The remaining notes are on the crystal's structure and ground state.", "Its volume ends 6% smaller than in the measured structure from which it began."]}, "run_times": {"this_property": ["Our DFT code, r²SCAN+rVV10 single point with density of states (24 atoms, 80 k-points, 720-point k-mesh for the density of states): 59 s on 16 vCPUs (AMD EPYC)."]}}